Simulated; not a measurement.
{"fragment": "SiHCl", "formula": "SiHCl", "face": "Rh(100)", "about": "Part of a network of reactions for the thermal atomic layer deposition of Rh on itself. The slab was cut from the crystal at rev-vdW-DF2's lattice (a = 3.811 Å), and is 7.6 Å thick, with its lowest 60% of atoms held. In rev-vdW-DF2 its surface energy is 14% above that of the lowest face that was tried, (111). In rev-vdW-DF2's tests of this slab with Cl, CO and an adatom, a finer k-mesh than the energies' moved an energy of adsorption by up to 0.01 eV (0.6%), a wider cell (where the site was the same) by 0.007 eV (0.4%), and more held layers by 0.02 eV (1.1%), where the percentages are of those energies' mean size.", "method": "Plane-wave PAW DFT. rev-vdW-DF2 made the structures and vibrations, from starts that learned potentials proposed, and r²SCAN+rVV10, optB88-vdW and RPBE are single points on those structures. optB88-vdW is close kin to rev-vdW-DF2, so their agreement shows little, and RPBE has no dispersion, so it binds large fragments too weakly. A star marks what is adsorbed. Each fragment is alone in its cell on a clean face, where a film that grows is crowded and rough. Energies are electronic, with no zero-point energy unless they say so. The slab is Rh80, with its lowest 48 atoms held, in a cell of 1.16 nm² by 25 Å, with a dipole correction. Its k-mesh is 2×2 shifted for structures and 3×3 for energies, which are extrapolated from a Gaussian smearing of 0.2 eV. Each energy had a search for lower electronic states. rev-vdW-DF2's also tested for a magnet, and the other methods have spin only where it found one. Free molecules and solids were relaxed in rev-vdW-DF2 too, in cells and meshes of their own, and each method has one cutoff for them and the slab. Atoms count as bonded within 1.22 times the sum of their covalent radii plus 0.1 Å, and hollows of different stacking aren't told apart. Wavenumbers are with the slab held still, so by the reduced mass the stretch of a bond to one of its atoms is too low, by up to about half where that atom is much the lighter.", "search": "The learned potential PET-MAD relaxed 40 starts, which were made by docking it at random sites. It then tried 16 changes to the lowest. Another learned potential relaxed 96 more starts. DFT relaxed 2 of the proposed structures.", "known_errors": ["Against 9 binding energies of H, O and small molecules on Ru, Rh and Ir, derived from measurements, the mean absolute error was 0.33 eV (29% of the mean size) in rev-vdW-DF2, 0.49 (43%) in r²SCAN+rVV10, 0.33 (29%) in optB88-vdW and 0.29 (25%) in RPBE. In rev-vdW-DF2, all of them were too strong. RPBE's error is mostly that of NH₃ and two alkanes, which it binds too weakly or not at all. In rev-vdW-DF2, 7 differences between them of over 0.2 eV (0.61 on average) were 25% off, and 100% had the right sign. So rev-vdW-DF2 missed our pass mark (0.2 eV and 25%, with differences under 50% off and 85% right in sign). Trends between faces are barely tested. No measured case had a halogen, a precursor or a large ligand, or was on Mo or a compound.", "A random 75 early fragments were searched again, about three times as hard and from another seed. In rev-vdW-DF2 that found a state over 0.1 eV lower (3% of a mean formation energy) in 6 of them, by at most 0.8 eV. The larger ones among them had had about 50 to 65 starts on PET-MAD, where later ones have 112."], "first_starts_that_became_something_else_on_PET-MAD": {"SiCl* + H*": 20, "Cl* + H* + Si*": 14, "SiH* + Cl*": 4}, "formation_energy_eV": {"reaction": "SiH4(g) + HCl(g) → SiHCl* + 2 H2(g)", "rev-vdW-DF2": -2.86, "r²SCAN+rVV10": -3.15, "optB88-vdW": -2.78, "RPBE": -1.93, "range": "1.22 eV, 46% of their mean size (0.37 eV without RPBE)", "signs": "agree"}, "in_rev-vdW-DF2": {"bonded": "Si to 2 Rh; Cl to 2 Rh", "bonds_to_the_slab_Å": {"Si1–Rh(s)": [2.28, 2.28], "Cl3–Rh(s)": [2.53, 2.53]}, "own_bonds_Å": {"Si1–H2": 1.5, "Si1–Cl3": 2.28}, "bader_charge_e": 0.47, "bader_charges_e": {"Si1": 1.65, "H2": -0.6, "Cl3": -0.58}, "work_function_eV": {"clean": 5.37, "with_it": 5.13}, "d_band_centre_of_the_bonded_atoms_when_clean_eV": -1.7, "largest_move_of_a_slab_atom_Å": 0.1, "wavenumbers_cm-1": "52 102 141 231 275 361 462 681 2098", "structure_Å": "Si1 0.00 0.00 1.79; H2 0.00 -0.37 3.24; Cl3 0.00 2.25 2.16; Rh(s) -1.38 -0.52 0.05; Rh(s) 1.38 -0.52 0.05; Rh(s) -1.42 2.19 0.07; Rh(s) 1.42 2.19 0.07"}, "run_times": ["a search for a fragment's poses with the learned potential PET-MAD (83 atoms): 179 s on 16 vCPUs (AMD EPYC).", "relaxations with a learned potential, and not DFT (83 atoms): 8 s on one shared H100.", "rev-vdW-DF2 relaxation of a slab, 3 runs (80 to 83 atoms): 67 to 170 s each on 16 vCPUs (AMD EPYC, Intel Xeon).", "rev-vdW-DF2 single point on a slab, with a search for lower electronic states, 3 runs (80 to 83 atoms): 36 to 610 s each on 16 vCPUs (AMD EPYC, Intel Xeon).", "r²SCAN+rVV10 single point on a slab, with a search for lower electronic states, 2 runs (80 to 83 atoms): 157 to 416 s each on 16 vCPUs (AMD EPYC, Intel Xeon).", "optB88-vdW single point on a slab, with a search for lower electronic states, 2 runs (80 to 83 atoms): 94 to 129 s each on 16 vCPUs (Intel Xeon).", "RPBE single point on a slab, with a search for lower electronic states, 2 runs (80 to 83 atoms): 131 to 153 s each on 16 vCPUs (Intel Xeon).", "rev-vdW-DF2 force constants of an adsorbate by finite differences in the DFT code (83 atoms): 701 s on 16 vCPUs (Intel Xeon)."]}